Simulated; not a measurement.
{"formula": "CaLaMgZn", "space_group": "P4mm", "property": "magnetic moments under pressure", "method": {"name": "r²SCAN, from cells of slightly less and more volume with the shape and atoms relaxed, at 0 K", "program": "dft", "known_error": "In our tests of r²SCAN on three strongly magnetic metals, the net moment's fall with pressure was within 12% of the measured one in two of them, but three times too small in YFe₂, and in 29 crystals whose d ln m/d ln V was 1 or more, another meta-GGA found no magnetic order in half, and typically differed by a factor of two in the rest."}, "caution": "The crystal's structure or ground state is in some doubt; see the notes after the results.", "structure": {"cell": {"a": 3.708, "c": 8.287}, "sites": [["Ca", "1a", 0, 0, 0], ["La", "1a", 0, 0, 0.4396], ["Mg", "1b", 0.5, 0.5, 0.7277], ["Zn", "1b", 0.5, 0.5, 0.2125]], "relaxed_in": "r²SCAN", "starting_structure": "a calculated one from the Alexandria database"}, "values": {"log_moment_slope_with_log_volume": 1.68, "hydrostatic_bulk_modulus_GPa": 33.5}, "ground_state": {"method": "r²SCAN", "program": "dft", "energy_above_hull_meV_per_atom": 35, "magnetic_order": "ferromagnetic", "kind_of_order_is_decided_in_this_method": false}, "notes_on_the_results": {"notes": ["With 2% less and more volume (steps of 0.02 in ln V), and the shape and atoms relaxed, in the same magnetic order, the pressure changes by +0.69 and −0.64 GPa, which is a bulk modulus of 33.5 GPa. Each 1% of volume changes a by 0.32% and c by 0.36%.", "The integral of the spin density's size, which is 0.08 μB per atom, changes by −3.13% when squeezed and by +3.57% when stretched, so d ln m/d ln V is 1.68. The net moment changes by −0.006 and +0.007 μB per formula unit.", "The remaining notes are on the crystal's structure and ground state.", "The magnetic order is undecided, since a rougher run with opposed spins, which are slight within the atomic spheres, ended near or below parallel spins and wasn't followed up. DFT often gives a metal weak moments that the real one lacks, so this one's may not be real."]}, "run_times": {"this_property": ["r²SCAN relaxation in a fixed cell, 7 runs (4 atoms, 1,960 k-points, spin-polarised): from 24 s (2 steps) to 75 s (4 steps) on 16 vCPUs, summing to 5.0 min."]}}